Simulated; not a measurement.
{"formula": "Mg3Au4Al", "space_group": "P4/mmm", "property": "relaxed structure and formation energy", "method": {"name": "r²SCAN", "program": "our DFT code", "known_error": "On alloys and other crystals with few anions or none in our tests, it missed measured formation enthalpies by 0.05 eV per atom and volumes by 1.5% on average. Its competing phases and elements may have used one too. Put on one zero, their energies agreed within 0.13 meV per atom in nine of ten, but about one magnetic run in fifty ended in another state."}, "notes": ["A learned potential took the relaxation's first steps, and DFT finished it. No distortion of lower symmetry was looked for, except any that an order of spins or orbitals brings, so the crystal may be unstable against one.", "The values with spin–orbit coupling rest on a further run, with no atom moved. All the others leave it out. In our tests on six compounds, our DFT code and VASP differed by 0.01 eV per atom on average in the coupling's effect on the formation energy.", "The hull is built from a list of measured and predicted phases of these elements, in the same method. Most of those were relaxed by a learned potential and then loosely by DFT, which in a few left the potential's cell as it was.", "In our tests the cohesive energies of 22 transition metals missed by 0.4 eV per atom on average, and a compound carries its elements' errors in proportion.", "The states at the Fermi level are averaged over about 0.1 eV.", "A label such as Mg1 counts that element's sites, in the structure's order.", "The formation energy is relative to hcp Mg, fcc Au and fcc Al.", "Our list of phases has no other structure of this formula, so none was compared."], "values": {"formation_energy_eV_per_atom": -0.554, "energy_above_hull_meV_per_atom": 17, "cohesive_energy_eV_per_atom": 3.36, "band_gap_eV": 0.0, "states_at_fermi_level_per_eV_per_atom": 0.26, "unenhanced_sommerfeld_coefficient_mJ_per_K2_per_mol_of_atoms": 0.61, "density_g_per_cm3": 10.79, "volume_Å3_per_atom": 17.08, "magnetic_order": "none", "formation_energy_with_spin_orbit_eV_per_atom": -0.566, "band_gap_with_spin_orbit_eV": 0.0, "states_at_fermi_level_with_spin_orbit_per_eV_per_atom": 0.26, "dimensions_of_bonding": 3, "is_polar": false, "nearest_neighbours_Å": {"Au–Al": 2.77, "Mg–Au": 2.77}, "neighbours": {"Mg1": "8 Au at 2.85 Å and 6 Mg (4 at 3.21 and 2 at 3.31 Å)", "Mg2": "8 Au at 2.77 Å, 4 Al at 3.21 Å and 2 Mg at 3.31 Å", "Mg3": "8 Au at 2.85 Å, 4 Mg at 3.21 Å and 2 Al at 3.31 Å", "Au": "6 Mg (2 at 2.77 and 4 at 2.85 Å), 2 Al at 2.77 Å and 5 Au (1 at 3.17 and 4 at 3.21 Å)", "Al": "8 Au at 2.77 Å and 6 Mg (4 at 3.21 and 2 at 3.31 Å)"}, "lowest_mixture_of_other_formulas": [{"formula": "MgAu", "space_group": "Pm-3m", "share_of_atoms": 0.5, "formation_energy_eV_per_atom": -0.61, "structure_is_from": "the Materials Project"}, {"formula": "MgAu2Al", "space_group": "P6_3/mmc", "share_of_atoms": 0.5, "formation_energy_eV_per_atom": -0.532, "structure_is_by_analogy": true}], "energy_above_that_mixture_meV_per_atom": 17}, "structure": {"cell": {"a": 4.542, "c": 6.623}, "sites": [["Mg", "1a", 0, 0, 0], ["Mg", "1b", 0, 0, 0.5], ["Mg", "1c", 0.5, 0.5, 0], ["Au", "4i", 0, 0.5, 0.2606], ["Al", "1d", 0.5, 0.5, 0.5]], "relaxed_in": "r²SCAN", "before_relaxation": {"source": "a calculated one from the Alexandria database", "space_group": "P4/mmm", "cell": {"a": 4.594, "c": 6.668}, "sites": [["Mg", "1a", 0, 0, 0], ["Mg", "1b", 0, 0, 0.5], ["Mg", "1c", 0.5, 0.5, 0], ["Au", "4i", 0, 0.5, 0.2608], ["Al", "1d", 0.5, 0.5, 0.5]]}}, "notes_on_the_results": {"notes": ["The relaxed crystal is itself among the listed phases, one from Alexandria.", "No lower state came from starting with parallel spins."]}, "run_times": {"relaxation_and_ground_state": ["The learned potential PET-MAD, first guess at the structure, which DFT may not use (8 atoms): 15 s on 4 vCPUs (Intel Xeon).", "Our DFT code, r²SCAN single point, 5 runs (8 atoms): from 9 s (64 k-points, spin-polarised) to 15 s (640 k-points) on 4 vCPUs (AMD EPYC), summing to 57 s.", "Our DFT code, r²SCAN relaxation (8 atoms, 256 k-points, 4 steps): 17 s on 4 vCPUs (AMD EPYC).", "Our DFT code, r²SCAN relaxation (8 atoms, 640 k-points, 6 steps): 12 s on 16 vCPUs (AMD EPYC).", "Our DFT code, r²SCAN single point with band energies (8 atoms, 288 k-points, bands at 157 k-points): 20 s on 4 vCPUs (AMD EPYC).", "Our DFT code, r²SCAN single point with density of states (8 atoms, 245 k-points, 1,960-point k-mesh for the density of states): 12 s on 4 vCPUs (AMD EPYC).", "Our DFT code, r²SCAN+SOC single point with density of states (8 atoms, 245 k-points, 1,960-point k-mesh for the density of states): 26 s on 16 vCPUs (AMD EPYC).", "Together these used 18 vCPU-minutes."]}}